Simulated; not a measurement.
{"formula": "Y4RhTe3", "space_group": "P2/c", "property": "plasma frequency and Fermi velocity", "method": {"name": "r²SCAN+rVV10", "program": "The DFT code and BoltzTraP2 26.3.1", "known_error": "In our tests on 28 metals, its plasma frequencies missed the measured ones by 13% in the median and were mostly too high, most of all in the magnets Fe and FeSn, at 1.7 and 2.6 times the measured."}, "notes": ["BoltzTraP2 interpolated the bands from 389 irreducible k-points. The sums over the Fermi surface are at 300 K, without spin–orbit coupling. The plasma frequency is Drude's, unscreened. All electrons are taken to have one mean free path λ, which isn't calculated. Correlations that make electrons heavier are left out."], "structure": {"cell": {"a": 7.638, "b": 8.641, "c": 7.263, "beta": 109.05}, "sites": [["Y", "4g", 0.215, 0.1115, 0.0057], ["Y", "4g", 0.2259, 0.3375, 0.4706], ["Rh", "2e", 0, 0.1143, 0.25], ["Te", "2e", 0, 0.6152, 0.25], ["Te", "2f", 0.5, 0.3875, 0.25], ["Te", "2f", 0.5, 0.8777, 0.25]], "relaxed_in": "r²SCAN+rVV10", "starting_structure": "a calculated one from the Alexandria database"}, "values": {"plasma_frequency_eV": 1.71, "rms_fermi_velocity_1e5_m_per_s": 2.38, "resistivity_times_mean_free_path_1e-16_ohm_m2": 42.0, "lowest_plasma_frequency_eV": 1.47, "highest_plasma_frequency_eV": 1.93, "resistivity_times_mean_free_path_along_best_axis_1e-16_ohm_m2": 33.2, "resistivity_times_mean_free_path_along_worst_axis_1e-16_ohm_m2": 56.0}, "ground_state": {"method": "r²SCAN+rVV10", "program": "dft", "energy_above_hull_meV_per_atom": 24, "magnetic_order": "none"}, "notes_on_the_results": {"notes": ["The plasma frequency is 1.93 eV at 17° from the normal to the ab plane, 1.70 along b and 1.47 at 17° from a, with a root mean square of 1.71. On their own k-mesh, these sums have 0.56 states per eV and atom at the Fermi level.", "The resistivity times λ is 33.2 × 10⁻¹⁶ Ω m² at 18° from the normal to the ab plane, 42.5 along b and 56.0 at 18° from a, with a harmonic mean of 42.0."]}, "run_times": {"this_property": ["r²SCAN+rVV10 single point with band energies, 5 runs (16 atoms, 120 k-points): from 39 s (bands at 62 k-points) to 66 s (bands at 320 k-points) on 16 vCPUs (Intel Xeon), summing to 4.7 min.", "BoltzTraP2, band interpolation and Boltzmann transport, 3 runs (16 atoms, 6 bands): from 2 s (62 irreducible k-points) to 3 s (389 irreducible k-points) on 4 vCPUs (AMD EPYC), summing to 8 s.", "Together these used 75 vCPU-minutes."]}}